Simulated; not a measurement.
{"material": "NiSi₂ on diamond(001)", "family": "contacts to diamond", "design": {"semiconductor": "diamond", "face": "(001)", "contact": "NiSi2", "termination": null}, "name": "NiSi₂ on diamond(001)", "semiconductor": "diamond", "semiconductor_face": "(001)", "contact": "NiSi2", "contact_structure": "fluorite type", "contact_space_group": "Fm-3m", "spin": "none, so any magnetic order is left out", "terminating_element": null, "segregated_element": null, "method": "Periodic cells of alternating semiconductor and contact, each with two interfaces and its own orientation of the contact, which takes the strain. The learned potential PET-MAD chose each cell's endings and arrangement. Our DFT code then relaxed all but the semiconductor's middle in r²SCAN (PAW, 480 eV). A barrier joins r²SCAN's Fermi level to the bulk's HSE06 band edges through the electrostatic potential in that middle, with spin–orbit coupling in the valence edge. It and the interface energy are means of the cell's two interfaces. The interface energy is against the bulk semiconductor and the strained contact, whose strain energy is the learned potential's, at the chemical potentials given, which are in the middle of any range that is left free, and against the pure element for any added atoms. That with no reservoir has each cell at the potentials that favour it least, of those that the two crystals allow. A relaxation has settled once its forces are under 0.12 eV/Å and the next step promises under 0.03 eV, or once they are under 0.35 eV/Å and two steps have gained under 0.03 eV.", "check_against_measurements": {"summary": "This method failed its comparison with measurements on such contacts. Against published hole barriers of 38 contacts on bare or terminated diamond, it was 0.62 eV off (root mean square), and 0.31 eV too high on average. The difference between two contacts or terminations was 0.66 eV off, which ties with the 0.67 eV of predicting none. Compounds and interface energies are unchecked. That comparison came before terminated faces were made to keep their order, and a rerun of most of those cases was no better. The calculated gap is 5.30 eV, against a measured 5.47 (as quoted by Baumann and Nemanich, Journal of Applied Physics 83, 2072, 1998). So these values are this method's, and aren't known to be a real contact's.", "properties": {}}, "notes": ["every interface is clean and at 0 K; the search lets the outer 3 to 4 Å of each crystal mix, which for a reactive metal can take up most or all of the contact, as that may be only 11 Å thick", "the search is short and can miss the lowest arrangement, and the barriers have no image lowering or band bending", "the k-mesh is shifted to leave out the zone's centre, so states at a band's very edge aren't sampled; a negative barrier means that the Fermi level lies in the band, and its size is rough", "VASP supplied the band edges' small steps from the k-mesh to the true extrema, and the spin–orbit shift"], "caution": "Some of these results are doubtful; see the notes after them.", "electron_barrier_eV": 4.75, "hole_barrier_eV": 0.54, "hse06_band_gap_eV": 5.3, "interface_energy_J_per_m2": 3.22, "interface_energy_with_no_reservoir_J_per_m2": 3.38, "values_are": "means over the cells", "cells_without_a_result": 0, "barrier_standard_error_eV": 0.1, "barrier_standard_error_is": "from the 0.14 eV by which such a contact's cells usually scatter", "chemical_potentials_against_the_elements_eV": {"C": 0.0, "Ni": -0.53, "Si": -0.26}, "cells": [{"contact_face": "(110)", "contact_strains_percent": [-0.8, -6.5], "area_angstrom2": 38.0, "formula": "C120Ni12Si28", "electron_barrier_eV": 4.74, "hole_barrier_eV": 0.56, "interface_energy_J_per_m2": 2.89, "k_mesh": [6, 4, 1], "largest_force_eV_per_angstrom": 0.264, "relaxation_settled": true, "thickest_mixed_layer_angstrom": 0.0, "contact_atoms": 40, "contact_atoms_over_3.6_angstrom_from_the_semiconductors": 28, "structure_from_the_learned_potential": {"lattice_angstrom": [[5.035, 0.0, 0.0], [0.0, 7.553, 0.0], [2.518, 3.063, 32.255]], "species": ["Si", "Si", "Si", "Si", "Ni", "Ni", "Ni", "Ni", "Si", "Si", "Si", "Si", "C", "C", "C", "C", "C", "C", "C", "C", "C", "C", "C", "C", "C", "C", "C", "C", "C", "C", "C", "C", "C", "C", "C", "C", "C", "C", "C", "C", "C", "C", "C", "C", "C", "C", "C", "C", "C", "C", "C", "C", "C", "C", "C", "C", "C", "C", "C", "C", "C", "C", "C", "C", "C", "C", "C", "C", "C", "C", "C", "C", "C", "C", "C", "C", "C", "C", "C", "C", "C", "C", "C", "C", "C", "C", "C", "C", "C", "C", "C", "C", "C", "C", "C", "C", "C", "C", "C", "C", "C", "C", "C", "C", "C", "C", "C", "C", "C", "C", "C", "C", "C", "C", "C", "C", "C", "C", "C", "C", "C", "C", "C", "C", "C", "C", "C", "C", "C", "C", "C", "C", "Si", "Si", "Si", "Si", "Ni", "Ni", "Si", "Si", "Si", "Si", "Si", "Si", "Si", "Si", "Ni", "Ni", "Si", "Si", "Si", "Si", "Ni", "Ni", "Si", "Si", "Si", "Si", "Ni", "Ni"], "cartesian_positions_angstrom": [[3.78, 0.049, -11.928], [1.261, 0.05, -11.924], [3.792, 3.831, -11.825], [1.249, 3.832, -11.82], [2.521, 5.701, -11.163], [2.521, 1.873, -11.182], [0.003, 5.715, -11.167], [0.002, 1.869, -11.17], [3.778, 5.941, -9.305], [1.264, 5.94, -9.306], [1.268, 1.62, -9.315], [3.778, 1.625, -9.308], [3.773, 7.558, -8.15], [1.26, 7.561, -8.159], [3.777, 4.607, -7.927], [1.258, 4.602, -7.932], [3.78, 2.948, -7.915], [1.258, 2.939, -7.928], [0.003, 7.565, -7.247], [2.513, 7.547, -7.246], [2.516, 4.923, -7.077], [5.036, 4.915, -7.079], [5.038, 2.626, -7.072], [2.516, 2.631, -7.076], [5.036, 6.275, -6.3], [-0.0, 1.275, -6.285], [2.515, 6.276, -6.289], [2.517, 1.274, -6.296], [0.001, 3.774, -6.102], [2.518, 3.777, -6.102], [1.259, 1.259, -5.385], [3.775, 1.254, -5.379], [3.776, 6.296, -5.388], [1.258, 6.294, -5.379], [1.259, 3.774, -5.261], [3.778, 3.776, -5.271], [3.781, -0.006, -4.472], [1.253, 0.004, -4.476], [1.265, 5.046, -4.434], [1.26, 2.5, -4.436], [3.775, 2.511, -4.441], [3.772, 5.046, -4.444], [2.518, 0.0, -3.561], [2.518, 2.518, -3.561], [2.518, 5.036, -3.561], [0.0, 0.0, -3.561], [0.0, 2.518, -3.561], [0.0, 5.036, -3.561], [2.518, 1.259, -2.67], [2.518, 3.777, -2.67], [2.518, 6.294, -2.67], [0.0, 1.259, -2.67], [0.0, 3.777, -2.67], [5.036, 6.294, -2.67], [3.777, 6.294, -1.78], [3.777, 1.259, -1.78], [3.777, 3.777, -1.78], [1.259, 6.294, -1.78], [1.259, 1.259, -1.78], [1.259, 3.777, -1.78], [3.777, 7.553, -0.89], [3.777, 2.518, -0.89], [3.777, 5.036, -0.89], [1.259, 7.553, -0.89], [1.259, 2.518, -0.89], [1.259, 5.036, -0.89], [0.0, 5.036, 0.0], [0.0, 0.0, 0.0], [0.0, 2.518, 0.0], [2.518, 5.036, 0.0], [2.518, 0.0, 0.0], [2.518, 2.518, 0.0], [0.0, 6.294, 0.89], [0.0, 1.259, 0.89], [0.0, 3.777, 0.89], [2.518, 6.294, 0.89], [2.518, 1.259, 0.89], [2.518, 3.777, 0.89], [1.259, 3.777, 1.78], [1.259, 6.294, 1.78], [1.259, 1.259, 1.78], [3.777, 3.777, 1.78], [3.777, 6.294, 1.78], [3.777, 1.259, 1.78], [1.259, 5.036, 2.67], [1.259, 7.553, 2.67], [1.259, 2.518, 2.67], [3.777, 5.036, 2.67], [3.777, 7.553, 2.67], [3.777, 2.518, 2.67], [2.518, 2.518, 3.561], [2.518, 5.036, 3.561], [2.518, 0.0, 3.561], [5.036, 2.518, 3.561], [5.036, 5.036, 3.561], [5.036, 0.0, 3.561], [2.516, 1.275, 4.427], [2.517, 6.282, 4.435], [0.002, 6.277, 4.439], [-0.001, 1.274, 4.44], [0.002, 3.778, 4.479], [2.522, 3.774, 4.468], [3.776, 6.277, 5.318], [1.258, 6.278, 5.321], [3.768, 1.272, 5.312], [1.265, 1.275, 5.315], [1.269, 3.778, 5.374], [3.774, 3.772, 5.374], [3.775, 7.552, 6.141], [1.266, 7.553, 6.141], [3.771, 2.511, 6.269], [1.259, 2.515, 6.268], [3.78, 5.035, 6.268], [1.259, 5.038, 6.27], [0.002, 7.56, 6.982], [2.521, -0.002, 6.988], [5.034, 2.494, 7.181], [0.0, 5.053, 7.18], [2.514, 2.494, 7.184], [2.521, 5.05, 7.176], [5.034, 6.411, 7.959], [2.519, 6.404, 7.96], [5.034, 1.145, 7.971], [2.516, 1.141, 7.962], [5.033, 3.775, 8.129], [2.514, 3.774, 8.129], [1.252, 6.723, 8.809], [3.778, 0.831, 8.812], [3.783, 6.728, 8.805], [1.253, 0.826, 8.804], [1.246, 3.776, 9.023], [3.784, 3.771, 9.02], [3.667, 2.159, 10.203], [1.365, 5.391, 10.2], [1.361, 2.154, 10.195], [3.67, 5.39, 10.196], [0.001, 5.646, 12.039], [0.001, 1.907, 12.041], [1.333, 7.55, 12.255], [3.707, -0.003, 12.255], [3.72, 3.776, 12.368], [1.317, 3.776, 12.367], [3.815, 1.872, 14.172], [3.818, 5.675, 14.181], [1.225, 5.676, 14.178], [1.228, 1.872, 14.17], [2.523, 7.548, 14.318], [2.522, 3.773, 14.347], [1.294, 3.75, 16.306], [1.301, 7.518, 16.301], [3.746, 7.517, 16.303], [3.753, 3.749, 16.307], [0.006, 1.862, 16.13], [0.006, 5.646, 16.152], [3.856, 5.616, 18.245], [3.85, 1.828, 18.19], [1.202, 1.828, 18.186], [1.196, 5.617, 18.24], [2.524, 3.762, 18.323], [2.524, 7.529, 18.35]]}, "structure_relaxed_in_r2scan": {"lattice_angstrom": [[5.035, 0.0, 0.0], [0.0, 7.553, 0.0], [2.517, 2.735, 32.26]], "species": ["Si", "Si", "Si", "Si", "Ni", "Ni", "Ni", "Ni", "Si", "Si", "Si", "Si", "C", "C", "C", "C", "C", "C", "C", "C", "C", "C", "C", "C", "C", "C", "C", "C", "C", "C", "C", "C", "C", "C", "C", "C", "C", "C", "C", "C", "C", "C", "C", "C", "C", "C", "C", "C", "C", "C", "C", "C", "C", "C", "C", "C", "C", "C", "C", "C", "C", "C", "C", "C", "C", "C", "C", "C", "C", "C", "C", "C", "C", "C", "C", "C", "C", "C", "C", "C", "C", "C", "C", "C", "C", "C", "C", "C", "C", "C", "C", "C", "C", "C", "C", "C", "C", "C", "C", "C", "C", "C", "C", "C", "C", "C", "C", "C", "C", "C", "C", "C", "C", "C", "C", "C", "C", "C", "C", "C", "C", "C", "C", "C", "C", "C", "C", "C", "C", "C", "C", "C", "Si", "Si", "Si", "Si", "Ni", "Ni", "Si", "Si", "Si", "Si", "Si", "Si", "Si", "Si", "Ni", "Ni", "Si", "Si", "Si", "Si", "Ni", "Ni", "Si", "Si", "Si", "Si", "Ni", "Ni"], "cartesian_positions_angstrom": [[3.766, 0.045, -11.947], [1.271, 0.044, -11.947], [3.772, 3.817, -11.816], [1.264, 3.817, -11.816], [2.519, 5.68, -11.139], [2.519, 1.848, -11.159], [0.001, 5.707, -11.25], [0.001, 1.857, -11.241], [3.79, 5.937, -9.292], [1.246, 5.935, -9.292], [1.25, 1.622, -9.297], [3.787, 1.623, -9.295], [3.78, 7.559, -8.143], [1.254, 7.559, -8.148], [3.777, 4.615, -7.917], [1.26, 4.609, -7.921], [3.78, 2.948, -7.918], [1.258, 2.944, -7.922], [0.001, 7.554, -7.238], [2.515, 7.555, -7.245], [2.516, 4.929, -7.076], [5.039, 4.922, -7.074], [5.037, 2.632, -7.075], [2.518, 2.628, -7.08], [5.034, 6.277, -6.298], [0.0, 1.278, -6.295], [2.518, 6.281, -6.297], [2.518, 1.276, -6.297], [-0.0, 3.777, -6.098], [2.519, 3.778, -6.104], [1.259, 1.261, -5.382], [3.776, 1.262, -5.38], [3.777, 6.294, -5.382], [1.258, 6.294, -5.384], [1.26, 3.775, -5.263], [3.777, 3.778, -5.264], [3.776, -0.0, -4.475], [1.259, 0.001, -4.476], [1.259, 5.047, -4.439], [1.26, 2.506, -4.436], [3.776, 2.511, -4.437], [3.776, 5.046, -4.438], [2.518, 0.0, -3.561], [2.518, 2.518, -3.561], [2.518, 5.036, -3.561], [0.0, 0.0, -3.561], [0.0, 2.518, -3.561], [0.0, 5.036, -3.561], [2.518, 1.259, -2.67], [2.518, 3.777, -2.67], [2.518, 6.294, -2.67], [0.0, 1.259, -2.67], [0.0, 3.777, -2.67], [5.036, 6.294, -2.67], [3.777, 6.294, -1.78], [3.777, 1.259, -1.78], [3.777, 3.777, -1.78], [1.259, 6.294, -1.78], [1.259, 1.259, -1.78], [1.259, 3.777, -1.78], [3.777, 7.553, -0.89], [3.777, 2.518, -0.89], [3.777, 5.036, -0.89], [1.259, 7.553, -0.89], [1.259, 2.518, -0.89], [1.259, 5.036, -0.89], [0.0, 5.036, 0.0], [0.0, 0.0, 0.0], [0.0, 2.518, 0.0], [2.518, 5.036, 0.0], [2.518, 0.0, 0.0], [2.518, 2.518, 0.0], [0.0, 6.294, 0.89], [0.0, 1.259, 0.89], [0.0, 3.777, 0.89], [2.518, 6.294, 0.89], [2.518, 1.259, 0.89], [2.518, 3.777, 0.89], [1.259, 3.777, 1.78], [1.259, 6.294, 1.78], [1.259, 1.259, 1.78], [3.777, 3.777, 1.78], [3.777, 6.294, 1.78], [3.777, 1.259, 1.78], [1.259, 5.036, 2.67], [1.259, 7.553, 2.67], [1.259, 2.518, 2.67], [3.777, 5.036, 2.67], [3.777, 7.553, 2.67], [3.777, 2.518, 2.67], [2.518, 2.518, 3.561], [2.518, 5.036, 3.561], [2.518, 0.0, 3.561], [5.036, 2.518, 3.561], [5.036, 5.036, 3.561], [5.036, 0.0, 3.561], [2.518, 1.274, 4.439], [2.518, 6.279, 4.441], [0.002, 6.278, 4.442], [0.001, 1.275, 4.441], [-0.0, 3.777, 4.474], [2.519, 3.777, 4.473], [3.777, 6.281, 5.323], [1.26, 6.28, 5.325], [3.776, 1.275, 5.32], [1.26, 1.278, 5.323], [1.26, 3.773, 5.378], [3.776, 3.769, 5.38], [3.778, 7.556, 6.148], [1.259, 7.556, 6.147], [3.778, 2.51, 6.281], [1.256, 2.515, 6.281], [3.781, 5.036, 6.271], [1.257, 5.037, 6.274], [0.001, 7.554, 6.988], [2.518, -0.001, 6.99], [5.034, 2.501, 7.195], [-0.0, 5.055, 7.187], [2.517, 2.5, 7.19], [2.52, 5.054, 7.18], [5.038, 6.405, 7.968], [2.519, 6.401, 7.966], [5.036, 1.149, 7.97], [2.519, 1.149, 7.969], [5.036, 3.781, 8.134], [2.517, 3.781, 8.131], [1.254, 6.725, 8.808], [3.785, 0.832, 8.81], [3.786, 6.726, 8.805], [1.252, 0.831, 8.808], [1.246, 3.78, 9.029], [3.788, 3.778, 9.027], [3.681, 2.162, 10.194], [1.355, 5.4, 10.194], [1.353, 2.162, 10.192], [3.684, 5.4, 10.191], [-0.0, 5.641, 12.092], [0.0, 1.92, 12.09], [1.327, 7.554, 12.255], [3.708, 0.001, 12.255], [3.711, 3.779, 12.374], [1.324, 3.779, 12.374], [3.808, 1.873, 14.171], [3.81, 5.679, 14.181], [1.226, 5.679, 14.181], [1.227, 1.873, 14.171], [2.518, 7.553, 14.348], [2.518, 3.775, 14.366], [1.285, 3.741, 16.294], [1.296, 7.502, 16.307], [3.739, 7.502, 16.307], [3.75, 3.741, 16.294], [-0.0, 1.852, 16.129], [-0.0, 5.641, 16.153], [3.818, 5.607, 18.178], [3.81, 1.827, 18.104], [1.225, 1.827, 18.104], [1.217, 5.607, 18.178], [2.517, 3.738, 18.303], [2.517, 7.514, 18.37]]}}, {"contact_face": "(100)", "contact_strains_percent": [-0.8, -0.8], "area_angstrom2": 57.1, "formula": "C207Ni21Si45", "electron_barrier_eV": 4.77, "hole_barrier_eV": 0.53, "interface_energy_J_per_m2": 3.55, "rough_electron_barriers_at_the_semiconductors_upper_and_lower_faces_from_the_field_in_its_middle_eV": [4.83, 4.71], "k_mesh": [4, 4, 1], "largest_force_eV_per_angstrom": 0.184, "relaxation_settled": true, "thickest_mixed_layer_angstrom": 0.0, "contact_atoms": 66, "contact_atoms_over_3.6_angstrom_from_the_semiconductors": 48, "structure_from_the_learned_potential": {"lattice_angstrom": [[7.553, 0.0, 0.0], [0.0, 7.553, 0.0], [0.566, -1.273, 36.704]], "species": ["Si", "Si", "Si", "Si", "Si", "Si", "Si", "Si", "Ni", "Ni", "Ni", "Ni", "Ni", "Si", "Si", "Si", "Si", "Si", "Si", "Si", "C", "C", "C", "C", "C", "C", "C", "C", "C", "C", "C", "C", "C", "C", "C", "C", "C", "C", "C", "C", "C", "C", "C", "C", "C", "C", "C", "C", "C", "C", "C", "C", "C", "C", "C", "C", "C", "C", "C", "C", "C", "C", "C", "C", "C", "C", "C", "C", "C", "C", "C", "C", "C", "C", "C", "C", "C", "C", "C", "C", "C", "C", "C", "C", "C", "C", "C", "C", "C", "C", "C", "C", "C", "C", "C", "C", "C", "C", "C", "C", "C", "C", "C", "C", "C", "C", "C", "C", "C", "C", "C", "C", "C", "C", "C", "C", "C", "C", "C", "C", "C", "C", "C", "C", "C", "C", "C", "C", "C", "C", "C", "C", "C", "C", "C", "C", "C", "C", "C", "C", "C", "C", "C", "C", "C", "C", "C", "C", "C", "C", "C", "C", "C", "C", "C", "C", "C", "C", "C", "C", "C", "C", "C", "C", "C", "C", "C", "C", "C", "C", "C", "C", "C", "C", "C", "C", "C", "C", "C", "C", "C", "C", "C", "C", "C", "C", "C", "C", "C", "C", "C", "C", "C", "C", "C", "C", "C", "C", "C", "C", "C", "C", "C", "C", "C", "C", "C", "C", "C", "C", "C", "C", "C", "C", "C", "C", "C", "C", "C", "C", "C", "C", "C", "C", "C", "C", "C", "Si", "Si", "Si", "Si", "Si", "Si", "Ni", "Ni", "Ni", "Ni", "Si", "Si", "Si", "Si", "Si", "Si", "Si", "Si", "Ni", "Ni", "Ni", "Ni", "Si", "Si", "Si", "Si", "Si", "Si", "Si", "Si", "Ni", "Ni", "Ni", "Ni", "Si", "Si", "Si", "Si", "Si", "Si", "Si", "Si", "Ni", "Ni", "Ni", "Ni"], "cartesian_positions_angstrom": [[2.518, 3.218, -14.557], [2.518, 6.861, -14.558], [0.762, 5.04, -14.468], [4.436, 1.263, -14.369], [0.441, 1.261, -14.312], [6.202, 3.149, -14.195], [6.2, 6.929, -14.188], [4.34, 5.042, -14.193], [2.413, 1.268, -13.295], [4.15, 7.017, -13.034], [4.157, 3.066, -13.038], [0.803, 3.174, -13.024], [0.811, 6.906, -13.022], [7.074, 5.043, -12.411], [2.541, 2.855, -11.242], [2.537, 7.228, -11.237], [5.138, 2.864, -11.043], [5.135, 7.216, -11.039], [7.455, 2.853, -11.028], [7.454, 7.224, -11.027], [2.522, 1.267, -9.971], [5.035, 1.266, -9.892], [0.007, 1.262, -9.886], [2.516, 4.205, -9.75], [2.516, 5.875, -9.744], [5.039, 5.867, -9.677], [5.04, 4.212, -9.681], [7.552, 4.202, -9.665], [7.556, 5.874, -9.665], [3.772, 1.27, -9.034], [1.272, 1.26, -9.033], [6.296, 1.267, -8.994], [3.768, 3.898, -8.873], [3.769, 6.191, -8.87], [1.27, 6.183, -8.861], [1.272, 3.892, -8.866], [6.291, 3.897, -8.829], [6.295, 6.18, -8.83], [3.767, 2.548, -8.082], [3.771, 7.545, -8.081], [1.267, 2.538, -8.082], [1.266, 7.536, -8.078], [6.294, 7.537, -8.059], [6.295, 2.543, -8.055], [3.77, 5.043, -7.887], [1.28, 5.036, -7.88], [6.297, 5.039, -7.857], [5.03, 2.519, -7.165], [0.005, 7.553, -7.159], [2.517, 2.523, -7.17], [0.006, 2.521, -7.162], [5.032, 7.549, -7.162], [2.519, -0.001, -7.164], [5.032, 5.04, -7.034], [0.012, 5.036, -7.035], [2.526, 5.038, -7.036], [5.028, 1.258, -6.265], [0.006, 1.262, -6.262], [2.518, 1.265, -6.266], [5.03, 3.762, -6.214], [2.52, 6.312, -6.207], [0.003, 3.761, -6.21], [0.008, 6.311, -6.207], [5.028, 6.313, -6.206], [2.52, 3.762, -6.213], [6.293, 1.26, -5.362], [3.774, 1.256, -5.357], [1.262, 1.263, -5.356], [6.295, 6.312, -5.33], [6.292, 3.762, -5.331], [1.261, 3.764, -5.33], [3.776, 6.313, -5.323], [3.776, 3.76, -5.33], [1.262, 6.318, -5.323], [6.293, 2.516, -4.451], [6.295, 5.036, -4.448], [1.26, 2.519, -4.449], [3.776, 2.514, -4.449], [6.294, 0.007, -4.449], [3.775, 0.005, -4.444], [3.775, 5.035, -4.447], [1.26, 0.011, -4.445], [1.26, 5.039, -4.447], [0.0, 0.0, -3.561], [0.0, 2.518, -3.561], [0.0, 5.036, -3.561], [2.518, 0.0, -3.561], [2.518, 2.518, -3.561], [2.518, 5.036, -3.561], [5.036, 0.0, -3.561], [5.036, 2.518, -3.561], [5.036, 5.036, -3.561], [0.0, 1.259, -2.67], [0.0, 3.777, -2.67], [0.0, 6.294, -2.67], [2.518, 1.259, -2.67], [2.518, 3.777, -2.67], [2.518, 6.294, -2.67], [5.036, 1.259, -2.67], [5.036, 3.777, -2.67], [5.036, 6.294, -2.67], [1.259, 6.294, -1.78], [1.259, 1.259, -1.78], [1.259, 3.777, -1.78], [3.777, 6.294, -1.78], [3.777, 1.259, -1.78], [3.777, 3.777, -1.78], [6.294, 6.294, -1.78], [6.294, 1.259, -1.78], [6.294, 3.777, -1.78], [1.259, 7.553, -0.89], [1.259, 2.518, -0.89], [1.259, 5.036, -0.89], [3.777, 7.553, -0.89], [3.777, 2.518, -0.89], [3.777, 5.036, -0.89], [6.294, 7.553, -0.89], [6.294, 2.518, -0.89], [6.294, 5.036, -0.89], [2.518, 5.036, 0.0], [2.518, 0.0, 0.0], [2.518, 2.518, 0.0], [5.036, 5.036, 0.0], [5.036, 0.0, 0.0], [5.036, 2.518, 0.0], [7.553, 5.036, 0.0], [7.553, 0.0, 0.0], [7.553, 2.518, 0.0], [2.518, 6.294, 0.89], [2.518, 1.259, 0.89], [2.518, 3.777, 0.89], [5.036, 6.294, 0.89], [5.036, 1.259, 0.89], [5.036, 3.777, 0.89], [7.553, 6.294, 0.89], [7.553, 1.259, 0.89], [7.553, 3.777, 0.89], [3.777, 3.777, 1.78], [3.777, 6.294, 1.78], [3.777, 1.259, 1.78], [6.294, 3.777, 1.78], [6.294, 6.294, 1.78], [6.294, 1.259, 1.78], [1.259, 3.777, 1.78], [1.259, 6.294, 1.78], [1.259, 1.259, 1.78], [3.777, 5.036, 2.67], [3.777, 7.553, 2.67], [3.777, 2.518, 2.67], [6.294, 5.036, 2.67], [6.294, 7.553, 2.67], [6.294, 2.518, 2.67], [1.259, 5.036, 2.67], [1.259, 7.553, 2.67], [1.259, 2.518, 2.67], [5.036, 2.518, 3.561], [5.036, 5.036, 3.561], [5.036, 0.0, 3.561], [7.553, 2.518, 3.561], [7.553, 5.036, 3.561], [7.553, 0.0, 3.561], [2.518, 2.518, 3.561], [2.518, 5.036, 3.561], [2.518, 0.0, 3.561], [-0.002, 1.26, 4.452], [7.546, 6.294, 4.448], [5.032, 6.296, 4.45], [2.516, 3.777, 4.453], [2.522, 1.258, 4.449], [5.03, 1.257, 4.45], [5.039, 3.776, 4.454], [2.522, 6.294, 4.448], [7.547, 3.777, 4.444], [1.27, 1.258, 5.327], [1.265, 6.298, 5.323], [1.25, 3.778, 5.325], [6.277, 1.258, 5.341], [6.277, 6.3, 5.339], [6.289, 3.775, 5.345], [3.781, 6.298, 5.354], [3.786, 3.776, 5.347], [3.78, 1.266, 5.352], [1.273, 0.001, 6.208], [1.262, 2.516, 6.21], [1.255, 5.041, 6.203], [6.285, -0.001, 6.229], [6.283, 2.508, 6.237], [6.279, 5.05, 6.228], [3.777, 5.031, 6.245], [3.788, 2.526, 6.251], [3.781, 7.559, 6.255], [0.006, -0.0, 7.067], [-0.001, 2.498, 7.08], [-0.004, 5.061, 7.072], [2.518, 2.531, 7.115], [2.506, 5.024, 7.109], [2.514, 0.003, 7.123], [5.031, 5.042, 7.166], [5.043, -0.007, 7.168], [5.037, 2.523, 7.176], [7.542, 3.782, 7.883], [0.016, 1.194, 7.968], [0.014, 6.359, 7.968], [2.511, 1.304, 7.985], [2.507, 6.252, 7.987], [2.489, 3.781, 8.027], [5.044, 3.784, 8.076], [5.042, 6.302, 8.09], [5.05, 1.249, 8.079], [1.146, 3.786, 8.822], [6.402, 3.776, 8.866], [1.263, 1.258, 8.868], [1.256, 6.306, 8.87], [3.714, 6.29, 8.958], [6.383, 1.231, 8.958], [3.719, 1.275, 8.944], [6.383, 6.326, 8.959], [3.729, 3.776, 8.985], [0.857, 2.531, 9.67], [0.857, 5.034, 9.678], [6.724, 5.036, 9.715], [6.724, 2.516, 9.719], [1.652, 0.003, 9.745], [3.397, 0.011, 9.779], [3.721, 5.052, 9.87], [3.719, 2.502, 9.872], [6.392, 7.557, 9.95], [5.295, 4.946, 11.023], [5.295, 2.612, 11.025], [2.125, 4.945, 11.084], [2.122, 2.614, 11.085], [4.827, -0.001, 11.224], [0.558, -0.004, 11.282], [1.199, 1.679, 12.899], [1.199, 5.87, 12.901], [4.966, 5.862, 12.98], [4.965, 1.685, 12.978], [1.14, 3.773, 13.983], [4.934, 3.773, 14.025], [6.869, 1.842, 14.122], [6.87, 5.702, 14.125], [3.058, 5.702, 14.144], [3.057, 1.842, 14.142], [1.192, -0.002, 14.341], [4.945, 7.551, 14.379], [3.058, 7.548, 15.717], [3.026, 3.77, 15.516], [6.856, 7.547, 15.672], [6.82, 3.771, 15.515], [3.05, 1.921, 16.89], [3.051, 5.619, 16.888], [6.834, 1.912, 16.869], [6.835, 5.627, 16.87], [4.969, 7.546, 16.946], [4.937, 3.77, 16.835], [1.162, 7.546, 16.959], [1.15, 3.77, 16.842], [1.147, 5.636, 18.256], [1.146, 1.903, 18.256], [4.963, 5.638, 18.244], [4.964, 1.9, 18.244], [1.138, 7.546, 19.604], [1.139, 3.769, 19.601], [4.948, 7.545, 19.593], [5.006, 3.769, 19.61], [3.062, 5.666, 19.546], [3.061, 1.87, 19.546], [6.831, 5.634, 19.646], [6.831, 1.902, 19.647], [6.841, 3.769, 21.035], [6.811, 7.544, 20.926], [3.098, 3.767, 20.794], [3.037, 7.544, 20.852]]}, "structure_relaxed_in_r2scan": {"lattice_angstrom": [[7.553, 0.0, 0.0], [0.0, 7.553, 0.0], [0.518, -1.258, 36.773]], "species": ["Si", "Si", "Si", "Si", "Si", "Si", "Si", "Si", "Ni", "Ni", "Ni", "Ni", "Ni", "Si", "Si", "Si", "Si", "Si", "Si", "Si", "C", "C", "C", "C", "C", "C", "C", "C", "C", "C", "C", "C", "C", "C", "C", "C", "C", "C", "C", "C", "C", "C", "C", "C", "C", "C", "C", "C", "C", "C", "C", "C", "C", "C", "C", "C", "C", "C", "C", "C", "C", "C", "C", "C", "C", "C", "C", "C", "C", "C", "C", "C", "C", "C", "C", "C", "C", "C", "C", "C", "C", "C", "C", "C", "C", "C", "C", "C", "C", "C", "C", "C", "C", "C", "C", "C", "C", "C", "C", "C", "C", "C", "C", "C", "C", "C", "C", "C", "C", "C", "C", "C", "C", "C", "C", "C", "C", "C", "C", "C", "C", "C", "C", "C", "C", "C", "C", "C", "C", "C", "C", "C", "C", "C", "C", "C", "C", "C", "C", "C", "C", "C", "C", "C", "C", "C", "C", "C", "C", "C", "C", "C", "C", "C", "C", "C", "C", "C", "C", "C", "C", "C", "C", "C", "C", "C", "C", "C", "C", "C", "C", "C", "C", "C", "C", "C", "C", "C", "C", "C", "C", "C", "C", "C", "C", "C", "C", "C", "C", "C", "C", "C", "C", "C", "C", "C", "C", "C", "C", "C", "C", "C", "C", "C", "C", "C", "C", "C", "C", "C", "C", "C", "C", "C", "C", "C", "C", "C", "C", "C", "C", "C", "C", "C", "C", "C", "C", "Si", "Si", "Si", "Si", "Si", "Si", "Ni", "Ni", "Ni", "Ni", "Si", "Si", "Si", "Si", "Si", "Si", "Si", "Si", "Ni", "Ni", "Ni", "Ni", "Si", "Si", "Si", "Si", "Si", "Si", "Si", "Si", "Ni", "Ni", "Ni", "Ni", "Si", "Si", "Si", "Si", "Si", "Si", "Si", "Si", "Ni", "Ni", "Ni", "Ni"], "cartesian_positions_angstrom": [[2.514, 3.216, -14.566], [2.514, 6.853, -14.566], [0.84, 5.035, -14.46], [4.446, 1.258, -14.364], [0.429, 1.258, -14.298], [6.195, 3.113, -14.135], [6.195, 6.957, -14.135], [4.31, 5.035, -14.184], [2.416, 1.258, -13.301], [4.126, 7.022, -13.024], [4.126, 3.048, -13.024], [0.819, 3.162, -13.024], [0.819, 6.907, -13.024], [7.04, 5.035, -12.443], [2.526, 2.857, -11.206], [2.526, 7.213, -11.205], [5.129, 2.854, -11.043], [5.128, 7.216, -11.042], [7.452, 2.84, -11.026], [7.452, 7.228, -11.025], [2.516, 1.259, -9.956], [5.028, 1.259, -9.896], [0.012, 1.258, -9.879], [2.514, 4.195, -9.745], [2.513, 5.874, -9.745], [5.037, 5.866, -9.688], [5.038, 4.203, -9.689], [7.55, 4.197, -9.674], [7.552, 5.872, -9.673], [3.769, 1.258, -9.028], [1.271, 1.26, -9.024], [6.293, 1.258, -8.996], [3.769, 3.884, -8.877], [3.768, 6.186, -8.877], [1.266, 6.185, -8.868], [1.266, 3.885, -8.87], [6.293, 3.888, -8.839], [6.293, 6.182, -8.84], [3.77, 2.536, -8.088], [3.77, 7.533, -8.087], [1.267, 2.538, -8.081], [1.268, 7.534, -8.083], [6.293, 7.533, -8.065], [6.292, 2.536, -8.065], [3.766, 5.035, -7.892], [1.271, 5.034, -7.884], [6.288, 5.035, -7.864], [5.029, 2.52, -7.166], [0.005, 7.548, -7.167], [2.52, 2.522, -7.169], [0.003, 2.522, -7.166], [5.03, 7.551, -7.166], [2.519, -0.005, -7.168], [5.025, 5.035, -7.034], [0.004, 5.036, -7.04], [2.52, 5.036, -7.038], [5.032, 1.259, -6.268], [0.004, 1.258, -6.272], [2.518, 1.259, -6.272], [5.031, 3.758, -6.21], [2.519, 6.311, -6.212], [0.006, 3.761, -6.213], [0.004, 6.31, -6.212], [5.031, 6.312, -6.212], [2.516, 3.76, -6.213], [6.296, 1.259, -5.366], [3.775, 1.259, -5.363], [1.26, 1.258, -5.364], [6.294, 6.311, -5.331], [6.296, 3.76, -5.332], [1.26, 3.76, -5.328], [3.776, 6.311, -5.328], [3.774, 3.76, -5.33], [1.26, 6.312, -5.329], [6.294, 2.512, -4.453], [6.294, 5.035, -4.45], [1.26, 2.51, -4.451], [3.776, 2.512, -4.451], [6.294, 0.007, -4.452], [3.776, 0.007, -4.451], [3.776, 5.035, -4.448], [1.26, 0.007, -4.45], [1.26, 5.037, -4.448], [0.0, 0.0, -3.561], [0.0, 2.518, -3.561], [0.0, 5.036, -3.561], [2.518, 0.0, -3.561], [2.518, 2.518, -3.561], [2.518, 5.036, -3.561], [5.036, 0.0, -3.561], [5.036, 2.518, -3.561], [5.036, 5.036, -3.561], [0.0, 1.259, -2.67], [0.0, 3.777, -2.67], [0.0, 6.294, -2.67], [2.518, 1.259, -2.67], [2.518, 3.777, -2.67], [2.518, 6.294, -2.67], [5.036, 1.259, -2.67], [5.036, 3.777, -2.67], [5.036, 6.294, -2.67], [1.259, 6.294, -1.78], [1.259, 1.259, -1.78], [1.259, 3.777, -1.78], [3.777, 6.294, -1.78], [3.777, 1.259, -1.78], [3.777, 3.777, -1.78], [6.294, 6.294, -1.78], [6.294, 1.259, -1.78], [6.294, 3.777, -1.78], [1.259, 7.553, -0.89], [1.259, 2.518, -0.89], [1.259, 5.036, -0.89], [3.777, 7.553, -0.89], [3.777, 2.518, -0.89], [3.777, 5.036, -0.89], [6.294, 7.553, -0.89], [6.294, 2.518, -0.89], [6.294, 5.036, -0.89], [2.518, 5.036, 0.0], [2.518, 0.0, 0.0], [2.518, 2.518, 0.0], [5.036, 5.036, 0.0], [5.036, 0.0, 0.0], [5.036, 2.518, 0.0], [7.553, 5.036, 0.0], [7.553, 0.0, 0.0], [7.553, 2.518, 0.0], [2.518, 6.294, 0.89], [2.518, 1.259, 0.89], [2.518, 3.777, 0.89], [5.036, 6.294, 0.89], [5.036, 1.259, 0.89], [5.036, 3.777, 0.89], [7.553, 6.294, 0.89], [7.553, 1.259, 0.89], [7.553, 3.777, 0.89], [3.777, 3.777, 1.78], [3.777, 6.294, 1.78], [3.777, 1.259, 1.78], [6.294, 3.777, 1.78], [6.294, 6.294, 1.78], [6.294, 1.259, 1.78], [1.259, 3.777, 1.78], [1.259, 6.294, 1.78], [1.259, 1.259, 1.78], [3.777, 5.036, 2.67], [3.777, 7.553, 2.67], [3.777, 2.518, 2.67], [6.294, 5.036, 2.67], [6.294, 7.553, 2.67], [6.294, 2.518, 2.67], [1.259, 5.036, 2.67], [1.259, 7.553, 2.67], [1.259, 2.518, 2.67], [5.036, 2.518, 3.561], [5.036, 5.036, 3.561], [5.036, 0.0, 3.561], [7.553, 2.518, 3.561], [7.553, 5.036, 3.561], [7.553, 0.0, 3.561], [2.518, 2.518, 3.561], [2.518, 5.036, 3.561], [2.518, 0.0, 3.561], [-0.002, 1.258, 4.45], [7.551, 6.295, 4.45], [5.031, 6.295, 4.451], [2.52, 3.777, 4.452], [2.525, 1.259, 4.45], [5.031, 1.258, 4.451], [5.038, 3.776, 4.453], [2.524, 6.294, 4.45], [7.551, 3.777, 4.45], [1.269, 1.258, 5.326], [1.268, 6.295, 5.327], [1.258, 3.778, 5.33], [6.28, 1.254, 5.338], [6.28, 6.297, 5.338], [6.287, 3.777, 5.347], [3.781, 6.293, 5.356], [3.787, 3.778, 5.349], [3.783, 1.26, 5.357], [1.269, 0.0, 6.209], [1.262, 2.515, 6.21], [1.262, 5.039, 6.211], [6.285, -0.001, 6.231], [6.284, 2.505, 6.232], [6.282, 5.048, 6.233], [3.785, 5.028, 6.252], [3.784, 2.526, 6.251], [3.782, 7.553, 6.256], [0.006, -0.0, 7.075], [0.0, 2.499, 7.077], [-0.001, 5.053, 7.078], [2.514, 2.533, 7.117], [2.514, 5.018, 7.118], [2.515, -0.0, 7.124], [5.038, 5.038, 7.175], [5.043, 0.001, 7.172], [5.038, 2.514, 7.172], [7.544, 3.776, 7.892], [0.016, 1.202, 7.969], [0.016, 6.35, 7.969], [2.51, 1.308, 7.991], [2.512, 6.244, 7.99], [2.487, 3.776, 8.043], [5.044, 3.775, 8.08], [5.044, 6.303, 8.088], [5.045, 1.253, 8.089], [1.145, 3.776, 8.843], [6.397, 3.777, 8.875], [1.26, 1.256, 8.871], [1.26, 6.294, 8.87], [3.72, 6.282, 8.95], [6.38, 1.234, 8.948], [3.72, 1.272, 8.949], [6.38, 6.318, 8.948], [3.736, 3.777, 8.993], [0.856, 2.522, 9.69], [0.856, 5.03, 9.691], [6.721, 5.037, 9.725], [6.722, 2.516, 9.724], [1.649, -0.002, 9.73], [3.4, 0.001, 9.768], [3.725, 5.052, 9.88], [3.725, 2.502, 9.879], [6.378, 7.552, 9.918], [5.307, 4.948, 11.03], [5.307, 2.606, 11.03], [2.125, 4.941, 11.099], [2.125, 2.612, 11.098], [4.824, 0.0, 11.14], [0.533, -0.0, 11.227], [1.203, 1.6, 12.925], [1.202, 5.952, 12.926], [4.961, 5.976, 12.972], [4.961, 1.577, 12.972], [1.138, 3.776, 13.952], [4.914, 3.776, 13.948], [6.865, 1.819, 14.174], [6.865, 5.733, 14.174], [3.062, 5.733, 14.201], [3.062, 1.82, 14.201], [1.179, -0.0, 14.465], [4.916, 7.553, 14.507], [3.042, 7.553, 15.83], [3.021, 3.776, 15.488], [6.834, 7.553, 15.75], [6.793, 3.776, 15.464], [3.032, 1.962, 16.968], [3.032, 5.591, 16.968], [6.809, 1.949, 16.915], [6.809, 5.603, 16.915], [4.964, 7.553, 17.054], [4.926, 3.776, 16.853], [1.133, 7.553, 17.062], [1.124, 3.776, 16.846], [1.1, 5.604, 18.316], [1.1, 1.948, 18.316], [4.96, 5.613, 18.314], [4.96, 1.94, 18.314], [1.094, 7.553, 19.66], [1.094, 3.776, 19.713], [4.922, 7.553, 19.652], [5.016, 3.776, 19.722], [3.034, 5.668, 19.597], [3.034, 1.884, 19.597], [6.804, 5.619, 19.753], [6.804, 1.933, 19.752], [6.817, 3.776, 21.207], [6.772, 7.553, 20.986], [3.09, 3.776, 20.828], [3.002, 7.553, 20.889]]}}], "notes_on_the_results": {"notes": ["at hole barriers under 0.59 eV the Fermi level is inside r²SCAN's own valence band, whose holes may hold the barrier up", "the search could add or remove atoms at the chemical potentials given, as if from a reservoir, and the interface energy includes what that gained; had the two crystals been their only source, with pure elements left over, the same cells would give 3.38 J/m², or less if those elements reacted in turn"]}, "run_times": ["structure search with the learned potential PET-MAD, 4 runs (108 to 273 atoms): 798 to 1,757 s each on 16 vCPUs (AMD EPYC).", "r²SCAN relaxation in our DFT code, 2 runs (160 to 273 atoms): 183 to 637 s each on 16 vCPUs (AMD EPYC).", "r²SCAN single point in our DFT code (160 atoms): 369 s on 16 vCPUs (AMD EPYC).", "r²SCAN single point in our DFT code (273 atoms): 230 s on 16 vCPUs (AMD EPYC)."]}